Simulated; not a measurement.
{"formula": "BaEu2ZnO5", "space_group": "Pnma", "property": "magnetic ordering temperature, exchange couplings and magnons", "method": {"name": "r²SCAN+U (U = 5.4 eV on Eu) linear response, with a classical Monte Carlo", "program": "The DFT code and UppASD 6.0.2", "known_error": "Our tests had too few crystals with such spins to give its error."}, "notes": ["These values belong to the calculated collinear order, which may well not be the real one, and another order would have others.", "The spins are turned slightly, with all the electrons free to relax, and the energy is mapped on E = −Σ J e·e over pairs of unit vectors, so a positive J favours parallel spins.", "The response is on a k-mesh of 40 points, with 372 empty bands and a smearing of 0.05 eV.", "The Curie–Weiss temperature is much rougher than an ordering temperature, and can have the wrong sign where couplings compete.", "With the same couplings, quantum spins S would have mean-field and Curie–Weiss temperatures (S + 1)/S times as large as these classical ones.", "The model leaves out the spins' dipolar energy, which matters where they order at a few kelvin.", "With a U the couplings and magnons may still be too strong. Classical spins order too low, which can hide that in the temperature.", "An element's sites are numbered as they come in the structure.", "The remaining notes are on the crystal's structure and ground state.", "r²SCAN puts Eu's filled 4f levels too high, which narrows the gap of a compound of divalent Eu or closes it, and its volume can be 5% too small. It also binds trivalent Eu too weakly, by about 0.6 eV for each Eu atom beyond its usual error, in our test against measurement.", "Beside the open 4f shell of trivalent Ce, Eu or Yb, the gap in r²SCAN usually opens at the 4f levels, and was 4 to 8 times too narrow in our tests on five oxides.", "r²SCAN can choose the wrong magnetic order, or give one to a crystal that really has none."], "caution": "Some of these results are doubtful; see the notes after them.", "structure": {"cell": {"a": 12.522, "b": 5.778, "c": 7.2}, "sites": [["Ba", "4c", 0.0998, 0.25, 0.073], ["Eu", "4c", 0.2092, 0.25, 0.6166], ["Eu", "4c", 0.4263, 0.25, 0.895], ["Zn", "4c", 0.3506, 0.25, 0.3052], ["O", "4c", 0.4017, 0.25, 0.5651], ["O", "8d", 0.0655, 0.5052, 0.6688], ["O", "8d", 0.2253, 0.004, 0.353]], "relaxed_in": "r²SCAN", "starting_structure": "a measured one from the Crystallography Open Database"}, "values": {"curie_temperature_K": null}, "ground_state": {"method": "r²SCAN", "program": "dft", "energy_above_hull_meV_per_atom": 1, "magnetic_order": "ferromagnetic"}, "notes_on_the_results": {"notes": ["None of the figures below is given as a value, since its Eu has the moment of the trivalent ion, whose real orbital moment cancels its spin, so that the real crystal may lack the model's spins on Eu.", "In this calculation it is an insulator. Its spins are Eu1 5.99 and Eu2 6.00 μB, with what they induce around them.", "The chief couplings in meV, each with the first atom's number of such neighbours: Eu1–Eu2 −0.07 (1 at 3.38 Å), +0.11 (1 at 3.54 Å), −0.10 (2 at 3.71 Å); Eu2–Eu2 −0.17 (2 at 3.75 Å), −0.12 (2 at 6.60 Å); Eu1–Eu1 −0.45 (4 at 4.73 Å).", "All of one atom's couplings add up to: Eu1 −2.02, Eu2 −0.88 meV. The model fades them out between 7 and 14 Å, and each sum is of the faded ones, though the chief couplings are given whole.", "Cooled in UppASD, the model ends in a spiral or canted state, 1.3 meV per spin below this order. In that state the Eu1–Eu2 pairs at 3.71 Å that are parallel in this order have a mean cosine of −0.42, and the Eu1–Eu1 pairs at 4.73 Å that are parallel in this order have a mean cosine of −0.98.", "In a classical Monte Carlo (UppASD) the cooled state orders at 3.0 K, against 7.0 K in mean field. That state isn't the collinear order that was calculated. Couplings from small turns may not hold so far from the calculated order, so they suggest only that turning some spins would lower it. The Curie–Weiss temperature is −5.6 K for these classical spins.", "In our tests this response put near neighbours' couplings up to about 4 meV too far in favour of the order that it started from. With couplings as weak as these, that can decide whether the order is stable, and raise its temperature and its magnons' energies and speeds.", "The remaining notes are on the crystal's structure and ground state.", "Its Eu has a moment of about 6 μB, which marks it as trivalent, or nearly so. The real trivalent ion has no moment in its ground state, since its orbital moment, which is left out here, cancels its spin. r²SCAN also puts its one empty majority-spin 4f level at or just above the Fermi level, which closes any real gap or makes it far too narrow."]}, "run_times": {"this_property": ["r²SCAN+U single point (36 atoms, 36 k-points, spin-polarised, light settings): 16 s on 16 vCPUs (AMD EPYC).", "r²SCAN+U single point with exchange couplings (36 atoms, 40 k-points, spin-polarised): 10 min on 32 vCPUs (AMD EPYC).", "UppASD, classical Heisenberg Monte Carlo temperature scan with the model's ground state (8 spins and 696 couplings per cell, supercells of some thousands of spins): 36 s on 16 vCPUs (AMD EPYC).", "Together these used 5.8 vCPU-hours."]}}